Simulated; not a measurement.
{"formula": "In2GeS4", "space_group": "Pnma", "property": "point defect", "of": {"defect": "Ge vacancy"}, "method": {"name": "HSE06 supercell at one k-point, with the atoms held where r²SCAN left them after a search in PBEsol, and corrected for its size", "program": "VASP 6.6.1, with our DFT code for the band gap and the permittivities, and pydefect 0.10.1 for the correction"}, "notes": ["Charges from +2 to −2 were calculated, in a supercell of 84 atoms whose images lie 11.7 Å apart. There, at one mean-value k-point, away from Γ, VASP relaxed 21 defect structures with PBEsol, and then, with r²SCAN, the best at each charge that the defect held. A relaxation stops, often at its first step in the second functional, once it is predicted to gain under 4 meV more in the first or 8 meV in the second, and that gain is counted. One that runs out of steps may have up to 50 meV left. The size correction (after Kumagai and Oba) uses a static permittivity of 13 to 21 by axis.", "At a charge of 0 or above, the vacancy's holes can bond the anions around it in many ways. So further starting structures brought those anions together, or moved one towards the empty site. The most promising new structures, if any, were also relaxed in r²SCAN, and count where it finds them clearly lower. A still lower one isn't ruled out.", "Only the nearest neighbours are listed, so longer bonds may be left out."], "caution": "Some of these results are doubtful; see the notes after them.", "structure": {"cell": {"a": 12.707, "b": 3.891, "c": 12.839}, "sites": [["In", "4c", 0.0711, 0.25, 0.0955], ["In", "4c", 0.1247, 0.25, 0.6371], ["Ge", "4c", 0.3189, 0.25, 0.8662], ["S", "4c", 0.0889, 0.25, 0.4478], ["S", "4c", 0.265, 0.25, 0.1877], ["S", "4c", 0.3803, 0.25, 0.4741], ["S", "4c", 0.4673, 0.25, 0.7421]], "relaxed_in": "r²SCAN", "starting_structure": "a guess, made by putting other elements into another crystal's structure, and relaxing or resizing it with learned potentials"}, "values": {"host_band_gap_eV": 1.29, "stable_charges": null, "transition_levels": [{"charges": "+2/-2", "above_valence_band_eV": null, "below_conduction_band_eV": null}]}, "ground_state": {"method": "r²SCAN", "program": "our DFT code", "energy_above_hull_meV_per_atom": 43, "magnetic_order": "none"}, "notes_on_the_results": {"notes": ["VASP then ran HSE06 on three of the defect's structures and on the perfect cell, with the atoms held. Those are the states that were stable in r²SCAN or might become so, and the hybrid hasn't tested any other charge. The valence-band top is the perfect cell's highest level, moved by r²SCAN's step from its k-point to the true top, and the gap of 1.3 eV is HSE06's by our DFT code.", "As the Fermi level rises through the gap, the defect's charge seems to go from +2 to −2. (+2/−2) isn't settled: at a charge of −1, the search for a trapped hole found only one that has at most a quarter of its orbital on any one atom, and whose depth this method can't give. Whatever that state's energy, the charges 0 and −2 cross 0.19 eV above the valence-band top and 1.11 eV below the conduction-band bottom. The charge of +2 may not be stable at all, since the state at a charge of −1 may lie lower.", "Counting from the valence-band top, the study from r²SCAN's energies, in the same gap, has (+2/−2) unsettled at 0.17 eV. Not all of that study's levels are settled.", "At a charge of −2, its 3 nearest S (at first 2.47 to 2.50 Å away) move about 0.1 Å outwards. At a charge of +2, one S atom nearby moves 2.9 Å, into the empty site, and then has 2 S at 2.08 Å.", "These further numbers aren't settled. By HSE06's own states, at +2, 0 and −2, (+2/−2) lies 0.27 eV above the valence-band top.", "The remaining notes are on the crystal's structure and ground state.", "At its size, the gap in r²SCAN is typically 20 to 40% too narrow, by our tests, and can be under half the real one."], "on_the_method": {"known_error": "This sort of defect wasn't checked systematically, but donors' levels deeper than 0.1 eV were 0.3 eV from measured ones on average, and anion vacancies' 0.5 eV."}}, "run_times": {"this_property": ["Our DFT code, r²SCAN single point (28 atoms, 20 k-points): 21 s on 4 vCPUs (AMD EPYC).", "Our DFT code, HSE06 single point (28 atoms, 24 k-points): 3.4 min on 32 vCPUs (AMD EPYC).", "Our DFT code, r²SCAN single point with band energies (28 atoms, 32 k-points, bands at 4 k-points): 24 s on 4 vCPUs (AMD EPYC).", "Our DFT code, r²SCAN DFPT Γ-point phonons, permittivity and Born charges with their ground state (28 atoms, 40 k-points, 176-point k-mesh for the density and further k-points of its own for the field's response): 5.3 min on 16 vCPUs (AMD EPYC).", "pydefect, finite-size charge corrections, 24 runs: 2 to 8 s each on 4 vCPUs, summing to 75 s.", "Its runs, timed or not, include those on the perfect crystal, and the semilocal search for the defect's structures."]}}